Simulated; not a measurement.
{"formula": "W2MoNiB3", "space_group": "Cmcm", "property": "electric field gradients and quadrupole couplings", "method": {"name": "r²SCAN", "program": "our DFT code", "known_error": "In our tests on 74 crystals, 83 quadrupole couplings of various elements lay typically 10% from the measured ones, and within 25% four times in five, though small ones can be far off."}, "notes": ["The gradients are for atoms at rest. Vzz is the tensor's principal value of largest size. A coupling is the size of eQVzz/h, for the isotope's tabulated quadrupole moment Q (Stone, IAEA, INDC(NDS)-0833, 2021). A site's number counts its element's sites in the structure's order.", "Spin–orbit coupling is left out, which can move the gradients at and beside W. In our tests it moved some heavy elements' by next to nothing, and Bi's in Bi₂Se₃ by over half.", "The gradient at Ni is less sure than the known error says. In our repeats of gradients over 0.3 × 10²¹ V/m² that passed our other checks, our DFT code's and VASP's sizes differed by over a quarter at 17 of 48 sites of Ni and 12 of 44 of Ir, against 4% of all others.", "We haven't compared a gradient at W with measurement, so the known error doesn't cover it."], "caution": "Some of these results are doubtful; see the notes after them.", "values": {"sites": {"W": {"Vzz_1e21_V_per_m2": -4.57, "asymmetry": 0.53}, "Mo": {"Vzz_1e21_V_per_m2": 2.72, "asymmetry": 0.41, "isotope": "95Mo", "quadrupole_coupling_size_MHz": 1.45, "highest_NQR_line_MHz": 0.42}, "Ni": {"Vzz_1e21_V_per_m2": 2.29, "asymmetry": 0.94, "isotope": "61Ni", "quadrupole_coupling_size_MHz": 8.97, "highest_NQR_line_MHz": 5.11}, "B1": {"Vzz_1e21_V_per_m2": -0.25, "asymmetry": 0.29, "Vzz_axis": "along a", "isotope": "11B", "quadrupole_coupling_size_MHz": 0.248, "highest_NQR_line_MHz": 0.126}, "B2": {"Vzz_1e21_V_per_m2": 0.55, "asymmetry": 0.71, "Vzz_axis": "towards a neighbouring B", "isotope": "11B", "quadrupole_coupling_size_MHz": 0.541, "highest_NQR_line_MHz": 0.293}}}, "structure": {"cell": {"a": 3.189, "b": 8.395, "c": 10.723}, "sites": [["W", "8f", 0, 0.2877, 0.1079], ["Mo", "4c", 0, 0.0011, 0.25], ["Ni", "4a", 0, 0, 0], ["B", "4c", 0, 0.7081, 0.25], ["B", "8f", 0, 0.4122, 0.6035]], "relaxed_in": "r²SCAN", "starting_structure": "a calculated one, made by putting other elements into a structure from the Materials Project or the Crystallography Open Database and relaxing it with the learned potential PET-OMat"}, "ground_state": {"method": "r²SCAN", "program": "our DFT code", "energy_above_hull_meV_per_atom": 8, "magnetic_order": "none"}, "notes_on_the_results": {"notes": ["By Löwdin's projections, B1's p orbital along the axis of Vzz holds 0.93 electrons, and the two across it 0.88 each on average; B2's p orbital along the axis of Vzz holds 0.83 electrons, and the two across it 0.96 each on average. These counts move charge from anions to cations, so they compare only between sites with like neighbours, and to about 0.03 electron. In our tests an imbalance of under 0.2 electron followed the gradient poorly.", "At W, Mo and Ni, a coarser mesh of k-points may change the gradient by up to a quarter, or by 0.04 × 10²¹ V/m² where it is small.", "Where the asymmetry is near 1, Vzz's sign and axis say little."]}, "run_times": {"this_property": ["Our DFT code, r²SCAN single point with electric field gradients, 2 runs (14 atoms): 10 s (648 k-points) and 21 s (1,280 k-points) on 16 vCPUs.", "Our DFT code, r²SCAN single point (14 atoms, 648 k-points): 13 s on 16 vCPUs (AMD EPYC).", "Together these used 12 vCPU-minutes."]}}